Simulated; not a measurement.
{"formula": "Ca2Al2Hf2O9", "space_group": "Pbcn", "property": "point defect", "of": {"defect": "Hf on Al's site"}, "method": {"name": "HSE06 supercell at one k-point, with the atoms held where r²SCAN left them after a search in PBEsol, and corrected for its size", "program": "VASP 6.6.1, with our DFT code for the band gap and the permittivities, and pydefect 0.10.1 for the correction"}, "notes": ["Charges from +1 to −3 were calculated, in a supercell of 120 atoms whose images lie 10.6 Å apart. There, at one mean-value k-point, away from Γ, VASP relaxed 19 defect structures with PBEsol, and then, with r²SCAN, the best at each charge that the defect held. A relaxation stops, often at its first step in the second functional, once it is predicted to gain under 4 meV more in the first or 8 meV in the second, and that gain is counted. One that runs out of steps may have up to 50 meV left. The size correction (after Kumagai and Oba) uses a static permittivity of 10.1 to 13.8 by axis.", "Only the nearest neighbours are listed, so longer bonds may be left out.", "The remaining notes are on the crystal's structure and ground state.", "The gap in r²SCAN is typically 20 to 30% too narrow, by our tests."], "caution": "Some of these results are doubtful; see the notes after them.", "structure": {"cell": {"a": 9.074, "b": 5.53, "c": 14.904}, "sites": [["Ca", "8d", 0.0643, 0.1392, 0.1442], ["Al", "8d", 0.1586, 0.3073, 0.528], ["Hf", "8d", 0.1537, 0.3587, 0.8326], ["O", "4c", 0, 0.4816, 0.25], ["O", "8d", 0.0125, 0.2318, 0.9266], ["O", "8d", 0.1636, 0.3108, 0.4095], ["O", "8d", 0.1645, 0.0309, 0.7724], ["O", "8d", 0.2279, 0.4227, 0.0723]], "relaxed_in": "r²SCAN", "starting_structure": "a guess, made by putting other elements into another crystal's structure, and relaxing or resizing it with learned potentials"}, "values": {"host_band_gap_eV": 6.84, "stable_charges": [1, 0, -1, -2, -3], "transition_levels": [{"charges": "+1/0", "above_valence_band_eV": 5.86, "below_conduction_band_eV": 0.99}, {"charges": "0/-1", "above_valence_band_eV": 5.88, "below_conduction_band_eV": 0.97}, {"charges": "-1/-2", "above_valence_band_eV": 6.19, "below_conduction_band_eV": 0.65}, {"charges": "-2/-3", "above_valence_band_eV": 6.55, "below_conduction_band_eV": 0.29}]}, "ground_state": {"method": "r²SCAN", "program": "our DFT code", "energy_above_hull_meV_per_atom": 0, "magnetic_order": "none"}, "notes_on_the_results": {"notes": ["VASP then ran HSE06 on five of the defect's structures and on the perfect cell, with the atoms held. Those are the states that were stable in r²SCAN or might become so, with any other spin that lay lowest in PBEsol but that neither of the two could hold, and the hybrid hasn't tested any other charge. The valence-band top is the perfect cell's highest level, moved by r²SCAN's step from its k-point to the true top, and the gap of 6.8 eV is HSE06's by our DFT code. These values leave out spin–orbit coupling, which hardly changes the ground state's gap.", "As the Fermi level rises through the gap, the defect's charge goes from +1 to 0, then −1, then −2, then −3. (+1/0) lies 5.86 eV above the valence-band top and 0.99 eV below the conduction-band bottom. (0/−1) lies 5.88 eV above the valence-band top and 0.97 eV below the conduction-band bottom. (−1/−2) lies 6.19 eV above the valence-band top and 0.65 eV below the conduction-band bottom. (−2/−3) lies 6.55 eV above the valence-band top and 0.29 eV below the conduction-band bottom.", "Counting from the valence-band top, the study from r²SCAN's energies, in the same gap, has (+1/0) at 5.76 eV; (0/−1) at 5.88 eV; (−1/−2) at 6.08 eV; (−2/−3) at 6.53 eV.", "At a charge of +1, it has 5 O at 1.93 to 2.32 Å, where Al had 4 O at 1.76 Å, and lies 0.3 Å off the site. At a charge of 0, with one unpaired electron and 74% of the atoms' spin on two Hf, it has 4 O at 1.96 to 2.02 Å, where Al had 4 O at 1.76 Å, and lies 0.4 Å off the site. At a charge of −1, it has 4 O at 1.98 to 2.02 Å, where Al had 4 O at 1.76 Å, and lies 0.3 Å off the site. At a charge of −2, with one unpaired electron and 69% of the atoms' spin on two Hf, it has 4 O at 1.97 to 2.10 Å, where Al had 4 O at 1.76 Å, and lies 0.3 Å off the site, and one O atom has moved 0.8 Å off its site. At a charge of −3, it has 4 O at 2.00 to 2.10 Å, where Al had 4 O at 1.76 Å, and lies 0.3 Å off the site, and one O atom has moved 0.9 Å off its site.", "Where Hf has a partly filled d or f shell, its levels are less sure, since its structures and spins come from semilocal functionals, and a hybrid too can misplace such a shell. That near the conduction-band bottom, and at so high a charge, (−2/−3) may not lie in the gap at all, given the error of the correction for the cell's size.", "The charge 0 is stable by only 0.01 eV, which is within this method's error, so it may not be stable at all. In the study in r²SCAN, the last electron at a charge of −2 and −3 is bound hardly more deeply, if at all, than one that traps itself in the perfect crystal, which gains 0.68 eV with its self-interaction avoided. So it may belong or pass to the host, and those charges may not be stable. HSE06 often makes so wide a gap too narrow, by a few tenths of an eV or, in the widest, by over 2 eV, so levels may lie further from one edge or both than is given, and one just inside the true gap may be missed."], "on_the_method": {"known_error": "This sort of defect wasn't checked systematically, but donors' levels deeper than 0.1 eV were 0.3 eV from measured ones on average, and anion vacancies' 0.5 eV."}}, "run_times": {"this_property": ["Our DFT code, HSE06 single point with band energies (60 atoms, 8 k-points, bands at 2 k-points): 2.5 min on 32 vCPUs (AMD EPYC).", "Our DFT code, r²SCAN single point with band energies (60 atoms, 30 k-points, bands at 4 k-points): 24 s on 16 vCPUs (Intel Xeon).", "Our DFT code, r²SCAN DFPT Γ-point phonons, permittivity and Born charges with their ground state (60 atoms, 12 k-points, further k-points of its own for the field's response): 6.5 min on 16 vCPUs (Intel Xeon).", "pydefect, finite-size charge corrections, 24 runs: 2 to 4 s each on 4 vCPUs, summing to 62 s.", "Its runs, timed or not, include those on the perfect crystal, and the semilocal search for the defect's structures."]}}